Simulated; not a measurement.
{"formula": "ZnRhF6", "space_group": "R-3", "property": "quasiparticle band gap", "method": {"name": "G₀W₀ from HSE06, without phonons or spin–orbit coupling", "program": "VASP 6.6.1", "known_error": "We have no test on such magnets, and in our tests on 15 magnetic insulators of 3d metals, G₀W₀ from HSE06 was within 0.45 eV of the measured gap, mostly an optical one, in five of divalent manganese, and 0.8 to 1.8 eV too wide in the others, but in one more, which r²SCAN leaves nearly without a gap, it was 1.1 eV too narrow."}, "notes": ["The least direct gap is taken within one spin.", "Excitations within a partly filled d shell can absorb light far below this gap.", "VASP gives the quasiparticle levels, in the ground state's magnetic order, and our own scripts extrapolate them in k-points and basis and interpolate them between k-points.", "Coordinates of k are in the reciprocal axes of the conventional cell.", "The remaining notes are on the crystal's structure and ground state.", "r²SCAN can choose the wrong magnetic order, or give one to a crystal that really has none."], "caution": "Some of these results are doubtful; see the notes after them.", "values": {"band_gap_eV": 3.81, "gap_type": "indirect, but nearly direct", "valence_top_at": "zone-boundary point k = (0, 0.5, 1)", "conduction_bottom_at": "Γ", "least_direct_gap_eV": 3.85, "least_direct_gap_at": "Γ", "numerical_error_eV": 0.12, "band_gap_with_spin_orbit_eV": null, "band_gap_in_HSE06_eV": 2.19, "distance_between_the_two_spins'_valence_tops_eV": 0.28, "distance_between_the_two_spins'_conduction_bottoms_eV": 2.06, "quasiparticle_weight_at_valence_top": 0.78, "quasiparticle_weight_at_conduction_bottom": 0.78}, "structure": {"cell": {"a": 4.978, "c": 13.664}, "sites": [["Zn", "3a", 0, 0, 0], ["Rh", "3b", 0, 0, 0.5], ["F", "18f", 0.0118, 0.3628, 0.2486]], "relaxed_in": "r²SCAN", "starting_structure": "a calculated one from the Materials Project"}, "ground_state": {"method": "r²SCAN", "program": "our DFT code", "energy_above_hull_meV_per_atom": 0, "band_gap_eV": 0.35, "magnetic_order": "ferromagnetic", "kind_of_order_is_decided_in_this_method": false}, "notes_on_the_results": {"notes": ["Both edges belong to the minority spin.", "Other k-points, in another valley or along a flat band, lie so near an edge in energy that whether the gap is direct is too close to tell.", "The valence top of the minority spin lies 0.28 eV above the other spin's, and the conduction bottom of the minority spin lies 2.06 eV below the other spin's. The two bottoms lie 1.95 eV apart in r²SCAN and 1.86 eV apart in HSE06.", "By their charge within the atoms' spheres, the states at the top are 54% Rh d and 35% F p, and those at the bottom 73% Rh d and 17% F p. Those at the other spin's bottom are 59% Rh d and 23% F p. In these runs HSE06's own gap is 2.19 eV. The electrons' permittivity ε∞, in the RPA on HSE06's orbitals, is 2.6 on the finest mesh. The quasiparticles' weights Z are 0.78 at the top and 0.78 at the bottom.", "Convergence: meshes of 8, 16 and 25 k-points, with the screening and the empty bands cut off at 100 eV, put the two edge states 3.62 eV apart. Extrapolating the mesh changes that by 0.00 eV, and extrapolating the basis by +0.19 eV. These steps are numerical, and only their sum is G₀W₀'s gap. The basis's effect was found by G₀W₀ from r²SCAN+U on a coarse mesh, with cutoffs of up to 400 eV, and carried to these states by a fit on their orbitals. The gap's numerical error is about ±0.12 eV, mostly from the basis. The error of the conduction bottoms' distance is about ±0.12 eV.", "With spin–orbit coupling and the spins along c, the gap is 3.78 eV and the two spins' conduction bottoms lie 2.08 eV apart. The shifts are those of like states in self-consistent r²SCAN+U, at the edges' k-points and others near them in energy. That run has a U of 4 eV, starts from the collinear filling of the d orbitals, and tries no other. These values with the coupling are unsure, since on Rh the coupling may be strong enough to reorder a shell or to bring another level to the gap, which such shifts would miss.", "A coarser k-mesh whose levels didn't fit the finest one's was run again from the finest one's density, and only that second run is used.", "The remaining notes are on the crystal's structure and ground state.", "The magnetic order is undecided, since the lowest states are too close to rank with confidence.", "The gap depends on the order: in r²SCAN and on the same k-points, another state, with opposed spins and no net moment, has a gap that is 0.06 eV wider.", "The ground state leaves out spin–orbit coupling, which is strong on Rh, and can change or remove the moments, and with them the order and any gap."]}, "run_times": {"this_property": ["Our DFT code, r²SCAN single point with band energies (8 atoms, 8×8×8 k-mesh, bands at 6 k-points, spin-polarised): 13 s on 4 vCPUs (AMD EPYC).", "Our DFT code, HSE06 single point with band energies (8 atoms, 81 k-points, bands at 5 k-points, spin-polarised): 20 s on 16 vCPUs (AMD EPYC)."]}}